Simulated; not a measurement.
{"formula": "LiRa2RuO6", "space_group": "Fm-3m", "property": "relaxed structure and formation energy", "method": {"name": "r²SCAN", "program": "dft", "known_error": "On oxides and halides in our tests, it missed measured formation enthalpies by 0.07 eV per atom and volumes by 1% on average."}, "notes": ["A learned potential took the relaxation's first steps, and DFT finished it. No distortion of lower symmetry was looked for, except any that an order of spins or orbitals brings, so the crystal may be unstable against one.", "The values with spin–orbit coupling rest on a further run, with no atom moved and the spins started along c. All the others leave it out.", "The hull is built from a list of measured and predicted phases of these elements, in the same method. Most of those were relaxed by a learned potential and then loosely by DFT, which in a few left the potential's cell as it was.", "In our tests the cohesive energies of 22 transition metals missed by 0.4 eV per atom on average, and a compound carries its elements' errors in proportion.", "The states at the Fermi level are averaged over about 0.1 eV.", "The formation energy is relative to bcc Li, bcc Ra, hcp Ru and O₂ molecules.", "Our list of phases has no other structure of this formula, so none was compared.", "Nearly all the compounds of Ra from which the hull is built are copies of like elements' compounds, so a missing competing phase is likelier than usual.", "Radium has no stable isotope, so this crystal is radioactive.", "Without a U, r²SCAN can turn an insulating oxide or halide with moments into a metal.", "The magnetic orders were compared without spin–orbit coupling, which is strong on Ru, and can change which is lowest.", "r²SCAN can give a metal moments that are too large, or that the real one lacks, and can choose the wrong order."], "caution": "Some of these results are doubtful; see the notes after them.", "values": {"formation_energy_eV_per_atom": -2.017, "energy_above_hull_meV_per_atom": 1, "cohesive_energy_eV_per_atom": 4.8, "band_gap_eV": 0.0, "states_at_fermi_level_per_eV_per_atom": 0.3, "unenhanced_sommerfeld_coefficient_mJ_per_K2_per_mol_of_atoms": 0.7, "density_g_per_cm3": 7.85, "volume_Å3_per_atom": 13.88, "magnetic_order": "ferromagnetic", "kind_of_order_is_decided_in_this_method": true, "net_moment_μB_per_formula_unit": 1.0, "formation_energy_with_spin_orbit_eV_per_atom": -2.02, "band_gap_with_spin_orbit_eV": 0.0, "states_at_fermi_level_with_spin_orbit_per_eV_per_atom": 0.32, "dimensions_of_bonding": 3, "is_polar": false, "nearest_neighbours_Å": {"Ru–O": 1.89, "Li–O": 2.22, "Ra–O": 2.91}, "neighbours": {"Li": "6 O at 2.22 Å [LiO₆ octahedron]", "Ra": "12 O at 2.91 Å [RaO₁₂ cuboctahedron]", "Ru": "6 O at 1.89 Å [RuO₆ octahedron]", "O": "1 Ru at 1.89 Å, 1 Li at 2.22 Å and 4 Ra at 2.91 Å"}, "shortest_distances_of_other_pairs_Å": {"Li–Ra": 3.56, "Ra–Ru": 3.56}, "lowest_mixture_of_other_formulas": [{"formula": "LiRa3Ru2O9", "space_group": "P6_3/mmc", "share_of_atoms": 0.643, "formation_energy_eV_per_atom": -2.091, "structure_is_by_analogy": true}, {"formula": "RaO2", "space_group": "I4/mmm", "share_of_atoms": 0.214, "formation_energy_eV_per_atom": -1.966, "structure_is_by_analogy": true}, {"formula": "Li4RuO5", "space_group": "C2/c", "share_of_atoms": 0.143, "formation_energy_eV_per_atom": -1.766, "structure_is_from": "OQMD"}], "energy_above_that_mixture_meV_per_atom": 1}, "structure": {"cell": {"a": 8.218}, "sites": [["Li", "4a", 0, 0, 0], ["Ra", "8c", 0.25, 0.25, 0.25], ["Ru", "4b", 0.5, 0.5, 0.5], ["O", "24e", 0.2697, 0, 0]], "relaxed_in": "r²SCAN", "before_relaxation": {"source": "a guess, made by putting other elements into another crystal's structure, with its cell estimated from like compounds, by learned potentials and a fit to DFT's volumes", "space_group": "Fm-3m", "cell": {"a": 8.111}, "sites": [["Li", "4a", 0, 0, 0], ["Ra", "8c", 0.25, 0.25, 0.25], ["Ru", "4b", 0.5, 0.5, 0.5], ["O", "24e", 0.2636, 0, 0]]}}, "notes_on_the_results": {"notes": ["Through its 6 O, Li shares faces with 8 Ra, and corners with 6 Ru. Through its 12 O, Ra shares faces with 4 Li, 6 Ra and 4 Ru, and corners with 12 Ra. Through its 6 O, Ru shares faces with 8 Ra, and corners with 6 Li.", "The relaxed crystal is itself among the listed phases, one built by analogy with a form of LiBa₂RuO₆.", "The Ru ions lie on a symmetry axis and, by a rough count from the net moment, may have their d level partly filled. Uniform strains that split it led to no clearly lower state, but no run started from a Jahn–Teller distortion that alternates from ion to ion. So r²SCAN could have missed a gap that needs such a distortion, or an order of the orbitals or charges.", "It has no gap, as the valence and conduction bands overlap, by at least 0.42 eV.", "With spin–orbit coupling it has no gap, as the valence and conduction bands, of both spins together, overlap by at least 0.26 eV. Without it there is none, as they overlap by at least 0.42 eV. The two overlaps come from different k-points, so a change in them needn't all be the coupling's."]}, "run_times": {"relaxation_and_ground_state": ["The learned potential PET-MAD, first guess at the structure, which DFT may not use (10 atoms): 10 s on 4 vCPUs (AMD EPYC).", "r²SCAN single point, 13 runs: from 4 s (10 atoms, 6×6×6 k-mesh, light settings) to 67 s (20 atoms, 108 k-points, spin-polarised, light settings) on 4 vCPUs (Intel Xeon), summing to 5.1 min.", "r²SCAN single point, 3 runs (spin-polarised): from 20 s (20 atoms, 392 k-points) to 2.1 min (40 atoms, 256 k-points) on 16 vCPUs, summing to 3.1 min.", "r²SCAN relaxation, 2 runs (spin-polarised): 22 s (10 atoms, 7×7×7 k-mesh, 6 steps) and 94 s (20 atoms, 392 k-points, 4 steps) on 16 vCPUs (Intel Xeon).", "r²SCAN single point with band energies, 2 runs (10 atoms, 1,024 k-points, spin-polarised): 24 s (bands at 72 k-points) and 33 s (bands at 199 k-points) on 16 vCPUs.", "r²SCAN single point with band energies, 2 runs (10 atoms, 1,024 k-points, spin-polarised): 55 s (bands at 3 k-points) and 59 s (bands at 13 k-points) on 4 vCPUs (Intel Xeon).", "r²SCAN single point with density of states (10 atoms, 5×5×5 k-mesh, 10×10×10 k-mesh for the density of states, spin-polarised): 26 s on 4 vCPUs (Intel Xeon).", "r²SCAN+SOC single point with density of states (10 atoms, 5×5×5 k-mesh, 10×10×10 k-mesh for the density of states): 1.7 min on 16 vCPUs (Intel Xeon).", "r²SCAN+SOC single point with band energies (10 atoms, 5×5×5 k-mesh, bands at 16 k-points): 1.7 min on 16 vCPUs (Intel Xeon).", "Together these used 3.0 vCPU-hours."]}}